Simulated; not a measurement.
{"formula": "TiPd2Zn", "space_group": "Fm-3m", "property": "plasma frequency and Fermi velocity", "method": {"name": "r²SCAN", "program": "The DFT code and BoltzTraP2 26.3.1", "known_error": "In our tests on 28 metals, its plasma frequencies missed the measured ones by 13% in the median and were mostly too high, most of all in the magnets Fe and FeSn, at 1.7 and 2.6 times the measured."}, "notes": ["BoltzTraP2 interpolated the bands from 120 irreducible k-points. The sums over the Fermi surface are at 300 K, without spin–orbit coupling. The plasma frequency is Drude's, unscreened. All electrons are taken to have one mean free path λ, which isn't calculated. Correlations that make electrons heavier are left out."], "caution": "The crystal's structure or ground state is in some doubt; see the notes after the results.", "values": {"plasma_frequency_eV": 4.41, "rms_fermi_velocity_1e5_m_per_s": 4.06, "resistivity_times_mean_free_path_1e-16_ohm_m2": 10.7}, "structure": {"cell": {"a": 6.174}, "sites": [["Ti", "4a", 0, 0, 0], ["Pd", "8c", 0.25, 0.25, 0.25], ["Zn", "4b", 0.5, 0.5, 0.5]], "relaxed_in": "r²SCAN", "starting_structure": "a calculated one from the Open Quantum Materials Database"}, "ground_state": {"method": "r²SCAN", "program": "dft", "energy_above_hull_meV_per_atom": 35, "magnetic_order": "none"}, "notes_on_the_results": {"notes": ["On their own k-mesh, these sums have 0.66 states per eV and atom at the Fermi level.", "The remaining notes are on the crystal's structure and ground state.", "The crystal lies 35 meV per atom above another structure of this formula, one from Alexandria in space group I4/mmm."]}, "run_times": {"this_property": ["r²SCAN single point with band energies, 3 runs (4 atoms, 9×9×9 k-mesh): from 4 s (bands at 56 k-points) to 9 s (bands at 120 k-points) on 4 vCPUs, summing to 18 s.", "BoltzTraP2, band interpolation and Boltzmann transport, 2 runs (4 atoms, 4 bands): 6 s (56 irreducible k-points) and 7 s (120 irreducible k-points) on 4 vCPUs (AMD EPYC).", "Together these used 2.1 vCPU-minutes."]}}